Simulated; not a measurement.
{"formula": "Fe6GeSi", "space_group": "P4/mmm", "property": "orbital make-up of the electronic states", "method": {"name": "r²SCAN, with Löwdin's projections of the states", "program": "our DFT code", "known_error": "In our tests on 61 crystals, our DFT code and VASP agreed within 0.05 eV on a centre and 1 point on a share nine times in ten, but another choice of orbitals often changes a share by 10 to 60% of itself, and typically moves a centre by 0.1 eV, or by 0.3 for an early metal's d and 0.7 for a metal's p."}, "notes": ["Our DFT code projects the states on free atoms' orbitals, made orthogonal by Löwdin's method, and our own script averages over energy, so counts and shares are approximate.", "A shell's centre is the mean energy of the middle 80% of its filled states, over all its element's atoms, and its marks are the means around their 10% and 90% points. Its count includes its share of the bonds, so a formally empty shell has one too.", "Energies are from the Fermi level, and states are counted down to −12 eV, or −17 for Ge 4s, Ge 4p and Si 3p. A shell may have gaps between its marks, so its centre is a mean and needn't be a level. Weight in a distant band can pull a mark far out, and the centre too.", "Densities of states are of both spins, and are converged to about 5%, except beside narrow peaks and in dips. Those at the Fermi level are averaged over about 0.1 eV, so beside a steep edge they take in its tail.", "The rest of the states lies in shells that aren't named, such as most elements' outer s, or in no orbital, as between the atoms. Most metals' empty p shells aren't projected on, so their neighbours' counts and shares take in part of that weight.", "The remaining notes are on the crystal's structure and ground state.", "r²SCAN puts the magnetic metals Cr, Fe and Co too low in energy beside many of their compounds, so one that has been made can seem unstable, most of all where that element is among its competing phases.", "r²SCAN can give a metal moments that are too large, or that the real one lacks, and can choose the wrong order."], "structure": {"cell": {"a": 3.635, "c": 7.249}, "sites": [["Fe", "1a", 0, 0, 0], ["Fe", "1b", 0, 0, 0.5], ["Fe", "4i", 0, 0.5, 0.255], ["Ge", "1c", 0.5, 0.5, 0], ["Si", "1d", 0.5, 0.5, 0.5]], "relaxed_in": "r²SCAN", "starting_structure": "a guess, made by putting other elements into another crystal's structure, and relaxing or resizing it with learned potentials"}, "values": {"filled_shells": {"Fe 3d": {"electrons_per_atom": 6.8, "centre_eV": -2.95, "lower_mark_eV": -5.1, "upper_mark_eV": -1.0}, "Ge 4s": {"electrons_per_atom": 1.5, "centre_eV": -10.02, "lower_mark_eV": -11.8, "upper_mark_eV": -4.1}, "Ge 4p": {"electrons_per_atom": 3.3, "centre_eV": -4.63, "lower_mark_eV": -7.1, "upper_mark_eV": -1.3}, "Si 3p": {"electrons_per_atom": 3.3, "centre_eV": -4.71, "lower_mark_eV": -7.1, "upper_mark_eV": -1.3}}, "states_at_the_fermi_level_per_eV_per_atom": 0.39, "mean_states_per_eV_per_atom_in_ranges_from_the_fermi_level": {"−1.5 to 0 eV": 0.7, "−0.3 to 0 eV": 0.39, "0 to 0.3 eV": 0.49, "0 to 1.5 eV": 0.85}, "shares_at_the_fermi_level_percent": {"Fe 3d": 69, "Ge 4p": 10, "Si 3p": 9, "Ge 4s": 1, "the rest": 10}, "states_at_the_fermi_level_per_eV_per_atom_of_its_element": {"Fe 3d": 0.36, "Ge 4s": 0.04, "Ge 4p": 0.31, "Si 3p": 0.3}}, "ground_state": {"method": "r²SCAN", "program": "our DFT code", "energy_above_hull_meV_per_atom": 8, "magnetic_order": "ferromagnetic"}, "notes_on_the_results": {"notes": ["Within 1.5 eV of the Fermi level the density of states, per eV and atom and averaged over about 0.1 eV, is highest (1.29) at +1.30 eV. Within 1.5 eV of the Fermi level it is lowest (0.36) at −0.10 eV."]}, "run_times": {"this_property": ["Our DFT code, r²SCAN single point with density of states (8 atoms, 500 k-points, 2,916-point k-mesh for the density of states, spin-polarised): 26 s on 16 vCPUs (AMD EPYC)."]}}